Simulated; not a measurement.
{"fragment": "SiH3", "formula": "SiH3", "covered_by": "Cl*, 14 in the cell, or 9.1 a nm²", "face": "NbSi₂(10-12)", "about": "Part of a network of reactions for the thermal atomic layer deposition of NbSi2 on itself. The slab was cut from the crystal at rev-vdW-DF2's lattice (a = 4.810, c = 6.607 Å), and is 7.6 Å thick, with its lowest 52% of atoms held and Si outermost. In rev-vdW-DF2 it had the lowest surface energy, by only 1 to 3%, of 24 endings of 6 low-index faces that aren't polar, each in its smallest cell, at chemical potentials midway between those of the film's equilibria with its two neighbouring solids. In rev-vdW-DF2's tests of this slab with Cl, CO and an adatom, a finer k-mesh than the energies' moved an energy of adsorption by up to 0.006 eV (0.5%), a wider cell (where the site was the same) by 0.01 eV (1.0%), and more held layers by 0.03 eV (2.5%), where the percentages are of those energies' mean size.", "method": "Plane-wave PAW DFT in our DFT code. rev-vdW-DF2 made the structures and vibrations, from starts that learned potentials proposed, and r²SCAN+rVV10, optB88-vdW and RPBE are single points on those structures. optB88-vdW is close kin to rev-vdW-DF2, so their agreement shows little. RPBE has no dispersion, so it binds large fragments too weakly, to the slab and to each other. A star marks what is adsorbed. Energies are electronic, with no zero-point energy unless they say so. PET-MAD ran with D3 dispersion. The slab is Nb27Si60, with its lowest 45 atoms held, in a cell of 1.53 nm² by 25 Å, with a dipole correction. Its k-mesh is 2×2 shifted for structures and 3×3 shifted for energies, which are extrapolated from a Gaussian smearing of 0.2 eV. Each energy had a search for lower electronic states. rev-vdW-DF2's also tested for a magnet, and the other methods have spin only where it found one. In a bond or a structure the slab's atoms are marked (s) and the layer's (l), and z is from the slab's highest atom under the layer alone. Atoms count as bonded within 1.22 times the sum of their covalent radii plus 0.1 Å, and hollows of different stacking aren't told apart. Wavenumbers are with the slab held still, so by the reduced mass the stretch of a bond to one of its atoms is too low, by up to about half where that atom is much the lighter. The layer is held still too, so the stretch of a heavy atom's bond to one of its light atoms can be several times too low. The layer's copies are spectators, and whatever the equation names is added to them. Every structure has that same count, which stay whole on the slab but are arranged anew, and its energy is taken against the layer alone, as its own search arranged it, which needn't be the lowest way. What is added can squeeze the spectators into the rest of a small cell, which can cost more than on a wide face at this coverage. Only a metal atom that is added, bare or in a complex, may bond to spectators, and not if one of its ligands is their like. Any other bond to one counts as another species, and so as another step. Whether such a layer would form, or last at a process's temperature, isn't tested here.", "the_layer_alone_in_rev-vdW-DF2": {"copies_by_their_bonds": {"Cl to 1 Nb and 1 Si": 9, "Cl to 1 Si": 4, "Cl to 2 Nb": 1}, "it_rebuilds_the_face": "It moves atoms of the slab by up to about 1.6 Å."}, "known_errors": ["Against 9 binding energies of H, O and small molecules on Ru, Rh and Ir, derived from measurements, the mean absolute error was 0.33 eV (29% of the mean size) in rev-vdW-DF2, 0.49 (43%) in r²SCAN+rVV10, 0.33 (29%) in optB88-vdW and 0.29 (25%) in RPBE. In rev-vdW-DF2, all of them were too strong. RPBE's error is mostly that of NH₃ and two alkanes, which it binds too weakly or not at all. In rev-vdW-DF2, 7 differences between them of over 0.2 eV (0.61 on average) were 25% off, and 100% had the right sign. So rev-vdW-DF2 missed our pass mark (0.2 eV and 25%, with differences under 50% off and 85% right in sign). Trends between faces are barely tested. No measured case had a halogen, a precursor or a large ligand, or was on Mo or a compound.", "That check is of clean faces. Among spectators only two values were checked, water's binding among O on Ru and CO's barrier to burning among O on Rh (with 0.44 of a layer, against the measured 0.5), and the mean absolute error was 0.18 eV (20% of the mean size) in rev-vdW-DF2, 0.33 (37%) in r²SCAN+rVV10, 0.18 (21%) in optB88-vdW and 0.27 (30%) in RPBE. These are too few for a pass.", "A lower arrangement may exist. A fragment that is no step's reactant has seldom had such a start.", "Of 161 random states and tops on covered faces, a search twice as long from another seed found one lower by over 0.1 eV for 29 (18%), by 1.12 eV at most, and only a higher one for 25. It found one for 1 of the 2 that had none.", "In 14 random cases with no spin in the narrower cells, VASP's r²SCAN+rVV10 gave the saddles' heights over their two ends within 0.008 eV of this program's on average (1.0% of their mean size), and 0.04 eV at worst."], "search": "The learned potential PET-MAD relaxed 118 starts, and then 64 changes to the lowest. Some were set aside, as it bonded to a spectator (10 starts); a spectator rose out of contact with the slab (10 starts); one of the slab's atoms left its site (4 starts); it broke up (2 starts). Another learned potential relaxed the lowest again. DFT relaxed 5 of the proposed structures.", "reaction": "SiH4(g) → SiH3* + 0.5 H2(g)", "its_energy_eV": {"covered": {"rev-vdW-DF2": -0.08, "r²SCAN+rVV10": -0.19, "optB88-vdW": -0.07, "RPBE": 0.68, "range": "0.87 eV, 341% of their mean size (0.12 eV without RPBE)", "signs": "differ, but only by RPBE's"}, "clean": {"rev-vdW-DF2": -0.91, "r²SCAN+rVV10": -0.98, "optB88-vdW": -0.85, "RPBE": -0.4}}, "rise_from_the_clean_face_eV": {"rev-vdW-DF2": 0.83, "r²SCAN+rVV10": 0.79, "optB88-vdW": 0.78, "RPBE": 1.09, "range": "0.31 eV, 36% of their mean size (0.05 eV without RPBE)", "signs": "agree"}, "in_rev-vdW-DF2": {"bonded": "Si to 1 Si", "bonded_on_the_clean_face": "Si to 1 Nb and 1 Si; H to 1 Nb", "bonds_to_the_slab_Å": {"Si1–Si(s)": [2.39]}, "own_bonds_Å": {"Si1–H2": 1.49, "Si1–H3": 1.49, "Si1–H4": 1.48}, "bader_charge_e": 0.17, "bader_charges_e": {"Si1": 2.07, "H2": -0.63, "H3": -0.63, "H4": -0.64}, "work_function_eV": {"the_layer_alone": 5.37, "with_it": 5.3}, "wavenumbers_cm-1": "129 173 262 363 456 525 824 910 927 2163 2174 2249", "to_the_nearest_spectators_Å": ["H2–Cl(l) 2.66", "Si1–Cl(l) 3.12", "Si1–Cl(l) 3.47"], "structure_Å": "Si1 0.00 0.00 1.39; H2 1.03 0.93 1.94; H3 0.13 -1.31 2.09; H4 -1.34 0.57 1.62; Si(s) 0.38 -0.13 -0.96; Cl(l) 2.79 2.23 0.43; Cl(l) 2.69 -1.44 0.71; Cl(l) -1.19 -3.17 0.63"}, "doubts": ["Some of these results are doubtful; see the notes after them."], "notes_on_the_results": {"doubts": ["SiH3*, with the layer, moves an atom of the slab by about 1.6 Å, so it doesn't simply lie on the face as that was cut.", "In rev-vdW-DF2 1 of 5 starts of SiH3* didn't stay as they were. The lowest of those moved an atom of the surface by 2.3 Å, 0.53 eV above the given state."]}, "run_times": ["a search for a fragment's layers with the learned potential PET-MAD (107 atoms): 3,596 s on 16 vCPUs (AMD EPYC).", "anneals by molecular dynamics, and relaxations with a learned potential, and not DFT (101 atoms): 86 s on one shared H100.", "relaxations with a learned potential, and not DFT, 2 runs (101 to 105 atoms): 1 to 2 s each on one shared H100.", "rev-vdW-DF2 relaxation of a slab in our DFT code, 10 runs (101 to 105 atoms): 80 to 248 s each on 16 vCPUs (AMD EPYC, Intel Xeon).", "rev-vdW-DF2 single point on a slab in our DFT code, with a search for lower electronic states, 6 runs (101 to 105 atoms): 32 to 360 s each on 16 vCPUs (AMD EPYC, Intel Xeon).", "a search for a fragment's poses with the learned potential PET-MAD (91 atoms): 97 s on 16 vCPUs (AMD EPYC).", "a search for a fragment's poses among spectators with the learned potential PET-MAD (105 atoms): 603 s on 16 vCPUs (AMD EPYC).", "r²SCAN+rVV10 single point on a slab in our DFT code, with a search for lower electronic states, 3 runs (101 to 105 atoms): 184 to 519 s each on 16 vCPUs (AMD EPYC, Intel Xeon).", "optB88-vdW single point on a slab in our DFT code, with a search for lower electronic states, 3 runs (101 to 105 atoms): 52 to 69 s each on 16 vCPUs (AMD EPYC).", "RPBE single point on a slab in our DFT code, with a search for lower electronic states, 3 runs (101 to 105 atoms): 27 to 111 s each on 16 vCPUs (AMD EPYC, Intel Xeon).", "rev-vdW-DF2 force constants of an adsorbate by finite differences in our DFT code (105 atoms): 718 s on 16 vCPUs (Intel Xeon)."]}